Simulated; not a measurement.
{"formula": "Cs2RbSb2Br9", "space_group": "P-3m1", "property": "Mössbauer parameters", "of": {"nucleus": "121Sb"}, "method": {"name": "r²SCAN+rVV10", "program": "dft", "known_error": "In our tests its isomer shifts missed 16 measured ones by 0.5 mm/s on average, and its quadrupole couplings missed 83 measured ones of various elements, three of them Sb's, by 10% in the median."}, "notes": ["The parameters are for atoms at rest. Velocities are for the γ ray of 37.13 keV. The coupling is eQVzz, for the ground level's tabulated quadrupole moment Q of −543 mb (Stone, IAEA, INDC(NDS)-0833, 2021).", "The isomer shift is against InSb, from the density at the nucleus by a straight line that is fitted to the measured shifts of 16 sites. In our tests that line put InSb itself at +0.47 mm/s, and not at zero. How well it ranks similar crystals hasn't been tested.", "Spin–orbit coupling is left out, which can move the gradients at and beside Sb. In our tests it moved some heavy elements' by next to nothing, and Bi's in Bi₂Se₃ by over half.", "The remaining notes are on the crystal's structure and ground state.", "The gap of a halide in r²SCAN+rVV10 is typically 25 to 35% too narrow, by our tests.", "With spin–orbit coupling a gap in r²SCAN+rVV10 is usually too narrow, so it needn't be nearer the real one than the gap without."], "structure": {"cell": {"a": 7.789, "c": 9.672}, "sites": [["Cs", "2d", "1/3", "2/3", 0.3314], ["Rb", "1a", 0, 0, 0], ["Sb", "2d", "1/3", "2/3", 0.8089], ["Br", "3e", 0.5, 0, 0], ["Br", "6i", 0.1662, 0.8338, 0.6616]], "relaxed_in": "r²SCAN+rVV10", "starting_structure": "a calculated one, made by putting other elements into a structure from the Materials Project or the Crystallography Open Database and relaxing it with the learned potential PET-OMat"}, "values": {"sites": {"Sb": {"isomer_shift_mm_per_s": -8.69, "quadrupole_coupling_mm_per_s": 1.62, "Vzz_1e21_V_per_m2": -3.7, "asymmetry": 0, "Vzz_axis": "along c"}}}, "ground_state": {"method": "r²SCAN+rVV10", "program": "dft", "energy_above_hull_meV_per_atom": 6, "magnetic_order": "none"}, "notes_on_the_results": {"notes": ["By Löwdin's projections, Sb's valence shell holds 1.93 s and 2.18 p electrons, of which the p orbital along the axis of Vzz holds 0.75 electrons, and the two across it 0.72 each on average. These counts move charge from anions to cations, so they compare only between sites with like neighbours, and to about 0.03 electron. In our tests an imbalance of under 0.2 electron followed the gradient poorly. In a few test crystals an s electron was worth about −19 mm/s of shift, and a p electron +1."]}, "run_times": {"this_property": ["r²SCAN+rVV10 single point with electric field gradients (14 atoms, 100 k-points): 33 s on 4 vCPUs (Intel Xeon).", "r²SCAN+rVV10 single point (14 atoms, 100 k-points): 46 s on 4 vCPUs (Intel Xeon).", "Together these used 5.3 vCPU-minutes."]}}